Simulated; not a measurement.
{"formula": "CsLiBaBr4", "space_group": "P2_1/m", "property": "refractive index and optical absorption", "method": {"name": "r²SCAN+rVV10 by independent particles, moved to HSE06's gap, without excitons, local fields, phonons or spin–orbit coupling", "program": "dft", "known_error": "In our tests on 54 crystals with direct gaps over 1.2 eV, it missed the refractive index measured below the gap by 3% on average, while Abbe numbers were about a quarter too high, and absorption near the edge was often only half the measured."}, "notes": ["The onsets rest on HSE06's gap, which is too narrow in such halides, and leave out excitons, which lower a real edge and so take back part of that error. In our tests on five, that gap lay from 1.5 eV under the measured edge of absorption to 0.3 above it.", "The remaining notes are on the crystal's structure and ground state.", "The gap of a halide in r²SCAN+rVV10 is typically 25 to 35% too narrow, by our tests."], "caution": "Some of these results are doubtful; see the notes after them.", "structure": {"cell": {"a": 7.055, "b": 7.375, "c": 9.931, "beta": 110.94}, "sites": [["Cs", "2e", 0.2262, 0.25, 0.4307], ["Li", "2e", 0.6994, 0.25, 0.8008], ["Ba", "2e", 0.2747, 0.25, 0.9508], ["Br", "2e", 0.8976, 0.25, 0.6446], ["Br", "2e", 0.898, 0.25, 0.0634], ["Br", "4f", 0.467, 0.5078, 0.7663]], "relaxed_in": "r²SCAN+rVV10", "starting_structure": "a calculated one from the Alexandria database"}, "values": {"refractive_index_at_long_wavelengths": 1.75, "electronic_permittivity": 3.06, "refractive_index_at_589_nm": 1.78, "refractive_index_at_589_nm_by_polarisation": {"along b": 1.77, "perpendicular to the bc plane": 1.78, "along c": 1.8}, "birefringence_at_long_wavelengths": 0.026, "birefringence_at_589_nm": 0.027, "abbe_number": 36, "onset_of_direct_absorption_at_1_per_μm_eV": 5.83, "onset_above_band_gap_eV": 0.42, "onset_of_direct_absorption_at_10_per_μm_eV": 6.23, "direct_absorption_at_589_nm_per_μm": 0, "efficiency_of_an_ideal_solar_cell_0.5_μm_thick_by_direct_absorption_percent": 0.0}, "ground_state": {"method": "r²SCAN+rVV10", "program": "dft", "energy_above_hull_meV_per_atom": 24, "magnetic_order": "none"}, "notes_on_the_results": {"notes": ["Every transition is moved up by 0.59 eV, which makes the least direct gap 5.40 eV, as in HSE06. That is also its band gap.", "The transition across r²SCAN+rVV10's least direct gap, at Γ, is weak: its Kane energy 2|p|²/m is 0.73 eV, as a mean over polarisations. The first transition at that point whose mean Kane energy is 1 eV or more lies 0.36 eV higher.", "Direct absorption that is under 1 per μm, but can still matter in a thick piece, begins at the least direct gap of 5.40 eV.", "Some polarisation reaches 1 per μm at 5.47 eV, and at 5.88 eV all of them do, a spread of 0.41 eV. The first polarisation lies along b and the last along b, 0° apart. In between, the strongest absorption falls back to 1.3 per μm, at 5.79 eV.", "Up to 12 eV, the mean ε₂, smoothed by 0.1 eV, has a peak of 5.3 at 8.1 eV.", "Spin–orbit coupling, which is left out, narrows the band gap by 0.07 eV, and may move the onsets by as much."]}, "run_times": {"this_property": ["HSE06 single point with band energies (14 atoms, 12 k-points, bands at 5 k-points): 11 s on 16 vCPUs (AMD EPYC).", "r²SCAN+rVV10 single point with independent-particle optics (14 atoms, 36 k-points, 143 bands, k·p interpolation between the k-points): 2.5 min on 4 vCPUs (Intel Xeon).", "r²SCAN+rVV10 single point with independent-particle optics (14 atoms, 36 k-points, 1 k-point for the optics, 55 empty bands): 75 s on 4 vCPUs (Intel Xeon).", "Together these used 18 vCPU-minutes."]}}